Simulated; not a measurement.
{"formula": "ZnAlAsSe", "space_group": "R3m", "property": "point defect", "of": {"defect": "N on Se's site"}, "method": {"name": "HSE06 supercell at one k-point, with the atoms held where r²SCAN left them after a search in PBEsol, and corrected for its size", "program": "VASP 6.6.1, with our DFT code for the band gap and the permittivities, and pydefect 0.10.1 for the correction", "known_error": "Only two deep acceptors' levels were checked, which were 0.06 and 0.13 eV deeper than measured."}, "notes": ["Charges from +1 to −1 were calculated, in a supercell of 48 atoms whose images lie 10.6 Å apart. There, at one mean-value k-point, away from Γ, VASP relaxed eight defect structures with PBEsol, and then, with r²SCAN, the best at each charge that the defect held. A relaxation stops, often at its first step in the second functional, once it is predicted to gain under 4 meV more in the first or 8 meV in the second, and that gain is counted. One that runs out of steps may have up to 50 meV left. The size correction (after Kumagai and Oba) uses a static permittivity of 10.0.", "Only the nearest neighbours are listed, so longer bonds may be left out.", "The remaining notes are on the crystal's structure and ground state.", "The gap in r²SCAN is typically 20 to 30% too narrow, by our tests."], "caution": "Some of these results are doubtful; see the notes after them.", "structure": {"cell": {"a": 4.011, "c": 19.629}, "sites": [["Zn", "3a", 0, 0, 0], ["Al", "3a", 0, 0, 0.496], ["As", "3a", 0, 0, 0.1234], ["Se", "3a", 0, 0, 0.6205]], "relaxed_in": "r²SCAN", "starting_structure": "a calculated one, made by putting other elements into a structure from the Materials Project or the Crystallography Open Database and relaxing it with the learned potential PET-OMat"}, "values": {"host_band_gap_eV": 2.42, "stable_charges": [0, -1], "transition_levels": [{"charges": "0/-1", "above_valence_band_eV": 0.08, "below_conduction_band_eV": 2.34, "kind": "shallow acceptor"}]}, "ground_state": {"method": "r²SCAN", "program": "our DFT code", "energy_above_hull_meV_per_atom": 1, "magnetic_order": "none"}, "notes_on_the_results": {"notes": ["VASP then ran HSE06 on two of the defect's structures and on the perfect cell, with the atoms held. Those are the states that were stable in r²SCAN or might become so, and the hybrid hasn't tested any other charge. The valence-band top is the perfect cell's highest level, moved by r²SCAN's step from its k-point to the true top, and the gap of 2.4 eV is HSE06's by our DFT code.", "As the Fermi level rises through the gap, the defect's charge goes from 0 to −1. (0/−1) is shallow: no deeper state of its hole was found, and a hydrogen-like model with a calculated band mass of 0.58 free-electron masses binds it by roughly 0.079 eV. No positive state was found to be stable in the gap.", "Counting from the valence-band top, the study from r²SCAN's energies, in the same gap, has (0/−1) shallow, about 0.079 eV from the valence-band top by a hydrogen-like model.", "At a charge of −1, it has 1 Al at 1.87 Å and 3 Zn at 2.02 Å, where Se had 1 Al at 2.44 Å and 3 Zn at 2.49 Å.", "In HSE06 some of the charge is in a band at a charge of 0, so that state is left out.", "These further numbers aren't settled. A state at a charge of 0 isn't counted, since some of the charge is in a band. If it is counted, then by HSE06's own states, at 0 and −1, (0/−1) lies 0.18 eV above the valence-band top. The energy of so spread a hole depends on the cell. At its one k-point, the perfect crystal's highest filled level lies 0.16 eV below the valence-band top, and the hole gains up to 0.12 eV by exchange with itself.", "A shallow level's depth isn't the hybrid's own, since the model takes its mass and permittivity from the study in r²SCAN. HSE06 often makes so wide a gap too narrow, by a few tenths of an eV or, in the widest, by over 2 eV, so levels may lie further from one edge or both than is given, and one just inside the true gap may be missed."]}, "run_times": {"this_property": ["Our DFT code, r²SCAN single point (4 atoms, 108 k-points): 3 s on 4 vCPUs (AMD EPYC 9R45).", "Our DFT code, HSE06 single point (4 atoms, 108 k-points): 9 s on 16 vCPUs (AMD EPYC).", "Our DFT code, r²SCAN single point with band energies (4 atoms, 196 k-points, bands at 4 k-points): 8 s on 4 vCPUs (AMD EPYC).", "Our DFT code, r²SCAN DFPT Γ-point phonons, permittivity and Born charges with their ground state (4 atoms, 196 k-points, further k-points of its own for the field's response): 57 s on 4 vCPUs (Intel Xeon 6975P-C).", "pydefect, finite-size charge corrections, 8 runs: 2 to 3 s each on 4 vCPUs (AMD EPYC), summing to 19 s.", "Its runs, timed or not, include those on the perfect crystal, and the semilocal search for the defect's structures."]}}